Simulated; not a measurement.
{"material": "amorphous SiO₂/largely crystalline HfO₂ with an oxide layer of 75% Po and 25% Ta", "family": "dipole layers between amorphous silica and largely crystalline hafnia", "design": {"dopant": "Po", "codopant": "Ta", "share": 25}, "added_cations_1e14_per_cm2": {"Po": 5.44, "Ta": 1.81}, "method": "Learned potentials made this structure. NEP89 quenched the two films, and PET-MAD relaxed them, and then, with every mass set to 25 u, melted the middle of the stack at 5000 K, held it at 3200 K for 4.5 ps, cooled it to 1400 K in 9 ps and then to 100 K, and relaxed it. r²SCAN at 500 eV (PAW, Γ point, dipole correction) then relaxed it for up to 12 steps, towards 0.12 eV/Å. Atoms tagged 0 stayed where the potentials put them, and those tagged 2 moved as one body. The undoped stacks' and crystalline oxides' values were calculated beforehand in the DFT code, with the same PAW files. A threshold shift is the vacuum step of a blank, which is the same stack with a layer of HfO₂, less this stack's.", "check_against_measurements": "This method missed its check: for six elements, differences between mean shifts were 0.32 V off, where 0.25 was allowed and predicting no change gives 0.44. That supports a large change's direction, and not its size. The other quantities are unchecked. No measured shift was compared for Po.", "limits": "There is no silicon channel, gate metal or fixed charge, and the layer was put at the interface by hand. The potentials have no explicit long-range electrostatics. PET-MAD's energies favour large dipoles more than r²SCAN's do, so it probably exaggerates differences between layers. The slab's free faces can set its gap. The melt's height is fixed by an assumed volume for each oxide, which the added thickness mostly repeats.", "note": "This is one small glass. Its step scatters from glass to glass by 0.6 to 1.2 V, depending on the layer, so only the mean of many is a prediction. A state's shares are as the DFT code divides it among the atoms, and another division would give other shares.", "zero_of_the_shifts": "The blank only adds HfO₂ to HfO₂, which should shift nothing, yet its vacuum step lies 0.26 ± 0.05 V from that of the stack with no layer, for an unknown cause. So the zero of these shifts is unsure by about that much, and those from the blank were mostly more negative than the measured ones.", "threshold_shift_of_all_cells_V": {"mean": -0.857, "standard_error": 0.063, "cells": 126, "mean_from_the_stack_with_no_layer": -0.587}, "r2SCAN": {"vacuum_step_hafnia_less_silica_eV": 0.064, "slab_gap_eV": 2.428, "highest_filled_state_shares": {"O": 0.96, "Si": 0.0, "Hf": 0.04, "Po": 0.0, "Ta": 0.0}, "lowest_empty_state_shares": {"O": 0.49, "Si": 0.03, "Hf": 0.01, "Po": 0.46, "Ta": 0.0}, "threshold_shift_V": -1.687, "largest_force_left_eV_per_angstrom": 0.058, "dopants": {"Po": {"effective_coordination_number": 3.86, "oxygen_bond_angstrom": 2.097, "share_of_its_oxygens_on_Si": 0.22, "share_of_its_oxygens_on_Hf": 0.7}, "Ta": {"effective_coordination_number": 4.83, "oxygen_bond_angstrom": 1.937, "share_of_its_oxygens_on_Si": 0.18, "share_of_its_oxygens_on_Hf": 0.91}}, "Si_O_Si_bridges": 43, "oxygens_on_one_Si": 10, "O_O_bonds": 0}, "structure_from_the_learned_potentials": {"cell_angstrom": [10.5, 10.5, 30.0], "elements": "O Si O Si O O O Si Si Si Si O O O O O O O Si O O O O O O O O Si Si O O O Si Si Si Si O O O O O Si O Si Si O O Si O O O Si Si Si O O Si O O O O O O O O O O Si Si O O Si O O O O Hf O Hf O Hf O O O O O O O Hf O O O O Hf O Hf Hf Hf Hf Hf O O O O O O O O Hf Hf O O O O O O O O Hf Hf O O Hf O Hf O O Hf O Hf O Hf O O Hf O Hf O Hf Hf O Hf O O O Po O O O O Po O O Po O O O Po O O Ta O O O O O Ta Po Po", "tags": "1110001101110111100011001101110100101100111100011110000000010000010000011221121111111212211212212211222212111121112221121222222221121121221211221111111111111111111111111", "positions_angstrom": [[8.09, 5.576, 12.298], [1.971, 5.477, 12.62], [6.773, 2.683, 9.985], [8.991, 2.382, 6.542], [5.299, 9.043, 7.441], [9.316, 6.219, 5.456], [5.258, 7.333, 16.086], [5.88, 2.58, 11.31], [4.609, 7.704, 8.024], [1.537, 2.206, 9.941], [4.212, 1.567, 17.15], [4.535, 10.06, 11.518], [9.418, 9.768, 7.804], [6.339, 1.578, 12.515], [5.556, 6.566, 11.714], [10.408, 8.716, 14.611], [4.164, 5.244, 9.833], [3.86, 3.095, 8.33], [1.38, 1.75, 6.901], [6.755, 5.609, 5.449], [0.07, 2.238, 10.613], [4.432, 7.742, 9.653], [10.026, 8.776, 5.455], [5.055, 3.831, 6.19], [3.185, 1.163, 13.83], [8.458, 0.885, 10.328], [8.08, 2.36, 7.896], [4.208, 6.573, 10.768], [9.52, 6.125, 11.678], [9.36, 7.734, 11.887], [10.437, 7.407, 7.654], [4.452, 2.086, 10.808], [5.292, 5.45, 6.122], [2.692, 6.386, 6.473], [3.808, 0.604, 10.527], [8.342, 5.941, 9.082], [5.932, 4.046, 11.969], [9.594, 5.704, 10.094], [0.071, 2.704, 6.815], [8.96, 0.892, 5.838], [1.971, 3.779, 9.808], [9.543, 1.341, 11.468], [0.373, 5.607, 12.343], [10.457, 8.875, 11.488], [9.948, 10.167, 6.306], [8.339, 5.241, 7.641], [8.464, 3.611, 5.623], [7.537, 1.537, 9.161], [0.819, 3.986, 17.517], [9.974, 10.358, 11.986], [3.055, 8.967, 17.197], [4.161, 2.634, 6.808], [5.199, 0.071, 7.956], [8.218, 5.172, 6.022], [0.951, 0.298, 6.303], [2.693, 2.35, 6.136], [10.4, 7.28, 6.023], [2.547, 5.174, 7.566], [3.906, 0.121, 8.935], [0.028, 8.794, 9.887], [8.208, 7.57, 8.923], [5.4, 6.366, 7.489], [3.919, 6.022, 5.439], [6.625, 0.3, 8.664], [1.715, 1.569, 8.465], [2.266, 1.023, 10.824], [4.995, 1.237, 6.83], [9.597, 8.398, 8.654], [3.162, 4.442, 8.894], [3.12, 7.67, 7.367], [1.366, 6.71, 5.622], [6.678, 5.401, 11.483], [4.87, 0.417, 16.225], [1.913, 9.845, 24.557], [1.914, 6.347, 24.561], [2.626, 1.42, 17.428], [5.746, 4.442, 16.658], [1.911, 2.845, 24.557], [9.79, 1.163, 20.323], [0.024, 9.843, 20.725], [4.206, 1.143, 20.42], [2.944, 5.67, 19.694], [9.171, 2.202, 12.793], [5.036, 7.876, 18.851], [7.717, 0.048, 14.097], [4.318, 4.598, 22.547], [9.558, 3.336, 15.857], [9.568, 4.603, 22.546], [3.064, 8.096, 24.133], [0.207, 2.791, 20.902], [8.42, 3.908, 18.971], [9.571, 8.095, 22.548], [4.347, 3.003, 16.35], [3.06, 1.096, 24.13], [6.839, 1.098, 22.744], [9.208, 4.812, 17.264], [0.478, 9.845, 23.028], [5.729, 6.347, 23.032], [1.63, 10.05, 18.233], [10.088, 7.988, 19.856], [9.564, 1.102, 22.545], [1.593, 4.598, 22.743], [9.604, 9.849, 24.496], [9.602, 2.85, 24.497], [10.164, 6.02, 18.674], [9.606, 6.347, 24.503], [5.656, 8.861, 13.96], [2.823, 5.967, 16.94], [3.234, 7.319, 18.413], [4.489, 4.555, 20.432], [6.843, 4.598, 22.741], [10.383, 5.994, 15.97], [0.206, 1.246, 18.484], [8.114, 8.046, 19.825], [4.314, 1.097, 22.547], [7.165, 6.347, 24.56], [4.355, 9.848, 24.505], [5.111, 1.604, 18.552], [0.572, 2.03, 16.656], [8.31, 1.098, 24.129], [2.761, 0.103, 19.784], [4.355, 6.345, 24.501], [8.314, 8.096, 24.131], [1.598, 8.097, 22.741], [3.06, 4.595, 24.131], [7.162, 2.849, 24.558], [6.845, 8.096, 22.743], [5.725, 2.848, 23.031], [7.164, 9.846, 24.558], [9.49, 9.426, 16.179], [2.181, 5.776, 14.212], [5.726, 9.846, 23.032], [7.93, 1.306, 19.601], [0.444, 6.425, 20.953], [0.475, 2.848, 23.028], [5.658, 6.267, 20.958], [8.312, 4.598, 24.131], [1.589, 1.096, 22.741], [4.37, 9.101, 15.633], [0.477, 6.348, 23.031], [5.897, 2.892, 20.771], [6.236, 8.114, 20.343], [4.32, 8.103, 22.55], [4.352, 2.847, 24.5], [2.873, 8.782, 14.446], [6.469, 9.95, 12.48], [1.368, 8.686, 12.201], [6.972, 2.932, 17.045], [1.789, 3.283, 15.25], [0.982, 0.044, 16.18], [0.937, 4.755, 19.827], [10.202, 9.032, 18.011], [5.604, 9.962, 20.894], [1.398, 9.964, 13.9], [5.563, 4.46, 18.702], [9.226, 0.951, 15.949], [2.883, 6.472, 11.689], [8.083, 2.024, 14.616], [1.693, 8.184, 19.242], [7.044, 5.434, 9.908], [1.513, 5.178, 15.907], [7.506, 5.692, 16.65], [7.84, 8.392, 16.167], [3.298, 2.954, 20.422], [2.411, 3.915, 12.462], [5.791, 5.014, 14.785], [6.926, 2.788, 19.043], [6.922, 6.951, 15.014], [3.53, 3.05, 14.032]]}, "structure_after_r2SCAN": {"cell_angstrom": [10.5, 10.5, 30.0], "elements": "O Si O Si O O O Si Si Si Si O O O O O O O Si O O O O O O O O Si Si O O O Si Si Si Si O O O O O Si O Si Si O O Si O O O Si Si Si O O Si O O O O O O O O O O Si Si O O Si O O O O Hf O Hf O Hf O O O O O O O Hf O O O O Hf O Hf Hf Hf Hf Hf O O O O O O O O Hf Hf O O O O O O O O Hf Hf O O Hf O Hf O O Hf O Hf O Hf O O Hf O Hf O Hf Hf O Hf O O O Po O O O O Po O O Po O O O Po O O Ta O O O O O Ta Po Po", "tags": "1110001101110111100011001101110100101100111100011110000000010000010000011221121111111212211212212211222212111121112221121222222221121121221211221111111111111111111111111", "positions_angstrom": [[8.114, 5.59, 12.288], [2.013, 5.46, 12.602], [6.747, 2.695, 9.959], [8.991, 2.382, 6.542], [5.299, 9.043, 7.441], [9.316, 6.219, 5.456], [5.398, 7.394, 16.074], [5.865, 2.613, 11.292], [4.609, 7.704, 8.024], [1.547, 2.204, 9.942], [4.367, 1.638, 17.079], [4.622, 10.09, 11.486], [9.418, 9.768, 7.804], [6.331, 1.642, 12.51], [5.576, 6.592, 11.69], [10.494, 8.769, 14.593], [4.178, 5.244, 9.818], [3.86, 3.095, 8.33], [1.38, 1.75, 6.901], [6.755, 5.609, 5.449], [0.077, 2.232, 10.595], [4.435, 7.747, 9.644], [10.026, 8.776, 5.455], [5.055, 3.831, 6.19], [3.233, 1.187, 13.754], [8.444, 0.922, 10.353], [8.08, 2.36, 7.896], [4.223, 6.576, 10.754], [9.557, 6.129, 11.678], [9.419, 7.736, 11.914], [10.437, 7.407, 7.654], [4.435, 2.118, 10.801], [5.292, 5.45, 6.122], [2.692, 6.386, 6.473], [3.828, 0.613, 10.528], [8.342, 5.941, 9.082], [5.921, 4.081, 11.946], [9.605, 5.716, 10.089], [0.071, 2.704, 6.815], [8.96, 0.892, 5.838], [1.968, 3.782, 9.8], [9.559, 1.358, 11.482], [0.407, 5.59, 12.342], [10.501, 8.893, 11.496], [9.948, 10.167, 6.306], [8.339, 5.241, 7.641], [8.464, 3.611, 5.623], [7.53, 1.545, 9.164], [1.015, 4.062, 17.489], [9.972, 10.364, 11.982], [3.222, 9.05, 17.167], [4.161, 2.634, 6.808], [5.199, 0.071, 7.956], [8.218, 5.172, 6.022], [0.951, 0.298, 6.303], [2.693, 2.35, 6.136], [10.4, 7.28, 6.023], [2.547, 5.174, 7.566], [3.906, 0.121, 8.935], [0.021, 8.793, 9.889], [8.208, 7.57, 8.923], [5.4, 6.366, 7.489], [3.919, 6.022, 5.439], [6.625, 0.3, 8.664], [1.715, 1.569, 8.465], [2.277, 1.019, 10.822], [4.995, 1.237, 6.83], [9.597, 8.398, 8.654], [3.162, 4.442, 8.894], [3.12, 7.67, 7.367], [1.366, 6.71, 5.622], [6.693, 5.423, 11.485], [5.01, 0.504, 16.116], [2.221, 9.978, 24.489], [2.222, 6.48, 24.493], [2.791, 1.473, 17.375], [5.896, 4.486, 16.576], [2.219, 2.978, 24.489], [9.992, 1.29, 20.295], [0.28, 9.989, 20.619], [4.428, 1.235, 20.383], [3.219, 5.754, 19.646], [9.222, 2.215, 12.813], [5.237, 8.021, 18.804], [7.71, 0.158, 14.112], [4.626, 4.73, 22.479], [9.706, 3.407, 15.86], [9.876, 4.736, 22.478], [3.372, 8.229, 24.064], [0.465, 2.941, 20.793], [8.613, 3.905, 18.844], [9.879, 8.228, 22.48], [4.468, 3.076, 16.261], [3.368, 1.229, 24.062], [7.147, 1.231, 22.676], [9.419, 4.942, 17.265], [0.786, 9.978, 22.96], [6.037, 6.48, 22.964], [1.807, 10.126, 18.251], [10.304, 8.076, 19.894], [9.872, 1.235, 22.477], [1.901, 4.73, 22.675], [9.912, 9.982, 24.428], [9.91, 2.983, 24.429], [10.333, 6.075, 18.698], [9.914, 6.48, 24.435], [5.742, 8.904, 13.907], [3.052, 6.026, 16.902], [3.455, 7.402, 18.397], [4.774, 4.67, 20.374], [7.151, 4.732, 22.673], [10.617, 6.102, 15.974], [0.382, 1.325, 18.444], [8.338, 8.159, 19.792], [4.622, 1.23, 22.479], [7.473, 6.48, 24.492], [4.663, 9.981, 24.437], [5.285, 1.673, 18.467], [0.721, 2.092, 16.627], [8.618, 1.231, 24.061], [2.98, 0.192, 19.756], [4.663, 6.478, 24.432], [8.622, 8.229, 24.063], [1.906, 8.23, 22.673], [3.368, 4.728, 24.063], [7.47, 2.982, 24.49], [7.153, 8.229, 22.675], [6.033, 2.981, 22.963], [7.472, 9.979, 24.49], [9.64, 9.477, 16.206], [2.31, 5.782, 14.169], [6.034, 9.979, 22.964], [8.141, 1.346, 19.512], [0.736, 6.516, 20.907], [0.783, 2.98, 22.96], [5.937, 6.375, 20.878], [8.62, 4.731, 24.063], [1.897, 1.229, 22.672], [4.5, 9.162, 15.605], [0.785, 6.481, 22.963], [6.18, 2.988, 20.677], [6.452, 8.241, 20.296], [4.628, 8.236, 22.482], [4.66, 2.98, 24.432], [2.99, 8.834, 14.425], [6.543, 10.036, 12.488], [1.434, 8.744, 12.158], [7.087, 2.926, 16.899], [1.924, 3.323, 15.206], [1.132, 0.118, 16.119], [1.19, 4.836, 19.83], [10.394, 9.09, 18.002], [5.858, 10.107, 20.818], [1.498, 9.977, 13.896], [5.792, 4.511, 18.605], [9.349, 1.0, 15.918], [2.886, 6.469, 11.65], [8.18, 2.099, 14.675], [1.901, 8.248, 19.211], [7.053, 5.429, 9.909], [1.713, 5.229, 15.918], [7.691, 5.728, 16.591], [7.99, 8.456, 16.159], [3.571, 3.068, 20.38], [2.462, 3.905, 12.432], [5.971, 5.078, 14.714], [7.11, 2.798, 18.936], [7.062, 7.017, 15.028], [3.594, 3.059, 13.976]]}, "run_times": ["melt and quench of 2 cells with the learned potential PET-MAD, 64 runs (169 atoms): 2,143 to 4,948 s each on 4 vCPUs (AMD EPYC, Intel Xeon).", "r²SCAN relaxation, 128 runs (169 atoms): 543 to 2,041 s each on 16 vCPUs (AMD EPYC, Intel Xeon).", "HSE06 single point, 4 runs (169 atoms): 779 to 1,603 s each on 16 vCPUs (AMD EPYC)."]}